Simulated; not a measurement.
{"formula": "LaYMgIn", "space_group": "F-43m", "property": "relaxed structure and formation energy", "method": {"name": "r²SCAN", "program": "dft", "known_error": "On alloys and other crystals with few anions or none in our tests, it missed measured formation enthalpies by 0.05 eV per atom and volumes by 1.5% on average. Its competing phases and elements may have used any of our builds. Put on one zero, their energies agreed within 0.13 meV per atom in nine of ten, but about one magnetic run in fifty ended in another state."}, "notes": ["A learned potential took the relaxation's first steps, and DFT finished it. No distortion of lower symmetry was looked for, except any that an order of spins or orbitals brings, so the crystal may be unstable against one.", "The hull is built from a list of measured and predicted phases of these elements, in the same method. Most of those were relaxed by a learned potential and then loosely by DFT, which in a few left the potential's cell as it was.", "In our tests the cohesive energies of 22 transition metals missed by 0.4 eV per atom on average, and a compound carries its elements' errors in proportion.", "The states at the Fermi level are averaged over about 0.1 eV.", "Our list of phases has no other structure of this formula, so none was compared."], "structure": {"cell": {"a": 7.727}, "sites": [["La", "4a", 0, 0, 0], ["Y", "4b", 0.5, 0.5, 0.5], ["Mg", "4c", 0.25, 0.25, 0.25], ["In", "4d", 0.75, 0.75, 0.75]], "relaxed_in": "r²SCAN", "before_relaxation": {"source": "a calculated one from the Alexandria database", "space_group": "F-43m", "cell": {"a": 7.721}, "sites": [["La", "4a", 0, 0, 0], ["Y", "4b", 0.5, 0.5, 0.5], ["Mg", "4c", 0.25, 0.25, 0.25], ["In", "4d", 0.75, 0.75, 0.75]]}}, "values": {"formation_energy_eV_per_atom": -0.412, "energy_above_hull_meV_per_atom": 13, "cohesive_energy_eV_per_atom": 3.45, "band_gap_eV": 0.0, "states_at_fermi_level_per_eV_per_atom": 0.71, "unenhanced_sommerfeld_coefficient_mJ_per_K2_per_mol_of_atoms": 1.67, "density_g_per_cm3": 5.28, "volume_Å3_per_atom": 28.84, "magnetic_order": "none", "dimensions_of_bonding": 3, "is_polar": false, "nearest_neighbours_Å": {"La–In": 3.35, "La–Mg": 3.35, "Y–Mg": 3.35}, "neighbours": {"La": "4 Mg at 3.35 Å, 4 In at 3.35 Å and 6 Y at 3.86 Å", "Y": "4 Mg at 3.35 Å, 4 In at 3.35 Å and 6 La at 3.86 Å", "Mg": "4 La at 3.35 Å and 4 Y at 3.35 Å", "In": "4 La at 3.35 Å and 4 Y at 3.35 Å"}, "shortest_distances_of_other_pairs_Å": {"Mg–In": 3.86}, "lowest_mixture_of_other_formulas": [{"formula": "Y3In2", "space_group": "I4/mcm", "share_of_atoms": 0.417, "formation_energy_eV_per_atom": -0.592, "structure_is_by_analogy": true}, {"formula": "LaMg2", "space_group": "Fd-3m", "share_of_atoms": 0.3, "formation_energy_eV_per_atom": -0.15, "structure_is_from": "the Materials Project"}, {"formula": "LaMgIn", "space_group": "P-62m", "share_of_atoms": 0.15, "formation_energy_eV_per_atom": -0.542, "structure_is_by_analogy": true}, {"formula": "La3In", "space_group": "P6_3/mmc", "share_of_atoms": 0.133, "formation_energy_eV_per_atom": -0.392, "structure_is_by_analogy": true}], "energy_above_that_mixture_meV_per_atom": 13}, "notes_on_the_results": {"notes": ["The formation energy is relative to double hcp La, hcp Y (ferromagnetic in r²SCAN, unlike the real metal; the moments lower that metal by about 40 meV per Y atom), hcp Mg and tetragonal In.", "The La₃In in the mixture lies 6 meV per atom below a measured form, which is in space group Pm-3m (COD 1538828).", "No lower state came from starting with parallel or opposed spins."]}, "run_times": {"relaxation_and_ground_state": ["The learned potential PET-MAD, first guess at the structure, which DFT may not use (4 atoms): 17 s on 4 vCPUs (AMD EPYC).", "r²SCAN single point, 9 runs: from 5 s (4 atoms, 7×7×7 k-mesh, light settings) to 21 s (8 atoms, 256 k-points, spin-polarised, light settings) on 4 vCPUs (AMD EPYC), summing to 81 s.", "r²SCAN relaxation, 2 runs (4 atoms): 7 s (7×7×7 k-mesh, 3 steps) and 15 s (12×12×12 k-mesh, 4 steps) on 4 vCPUs (AMD EPYC).", "r²SCAN single point with band energies (4 atoms, 7×7×7 k-mesh, bands at 72 k-points): 8 s on 4 vCPUs (AMD EPYC).", "Together these used 8.5 vCPU-minutes."]}}